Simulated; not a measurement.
{"formula": "Ca3Ga4O9", "space_group": "Cmm2", "property": "refractive index and optical absorption", "method": {"name": "r²SCAN by independent particles, moved to HSE06's gap, without excitons, local fields, phonons or spin–orbit coupling", "program": "dft", "known_error": "In our tests on 54 crystals with direct gaps over 1.2 eV, it missed the refractive index measured below the gap by 3% on average, while Abbe numbers were about a quarter too high, and absorption near the edge was often only half the measured."}, "notes": ["The remaining notes are on the crystal's structure and ground state.", "The gap in r²SCAN is typically 20 to 30% too narrow, by our tests."], "values": {"refractive_index_at_long_wavelengths": 1.77, "electronic_permittivity": 3.13, "refractive_index_at_589_nm": 1.8, "refractive_index_at_589_nm_by_polarisation": {"along a": 1.78, "along b": 1.79, "along c": 1.82}, "birefringence_at_long_wavelengths": 0.033, "birefringence_at_589_nm": 0.033, "abbe_number": 41, "onset_of_direct_absorption_at_1_per_μm_eV": 4.62, "onset_above_band_gap_eV": 0.19, "onset_of_direct_absorption_at_10_per_μm_eV": 5.61, "direct_absorption_at_589_nm_per_μm": 0, "efficiency_of_an_ideal_solar_cell_0.5_μm_thick_by_direct_absorption_percent": 0.0}, "structure": {"cell": {"a": 14.347, "b": 16.776, "c": 5.308}, "sites": [["Ca", "2a", 0, 0, 0], ["Ca", "4d", 0.2401, 0, 0.0519], ["Ca", "4e", 0, 0.4022, 0.0957], ["Ca", "8f", 0.1295, 0.2097, 0.0382], ["Ga", "4d", 0.3878, 0, 0.612], ["Ga", "4e", 0, 0.2624, 0.5321], ["Ga", "8f", 0.1088, 0.0941, 0.5149], ["Ga", "8f", 0.2005, 0.3346, 0.565], ["O", "2b", 0, 0.5, 0.7801], ["O", "4c", 0.25, 0.25, 0.7611], ["O", "4d", 0.1021, 0, 0.343], ["O", "4d", 0.3914, 0, 0.2727], ["O", "4e", 0, 0.1543, 0.4039], ["O", "4e", 0, 0.2718, 0.8691], ["O", "8f", 0.1006, 0.3048, 0.3646], ["O", "8f", 0.1133, 0.0899, 0.8506], ["O", "8f", 0.1697, 0.4149, 0.7782], ["O", "8f", 0.207, 0.1393, 0.3413]], "relaxed_in": "r²SCAN", "starting_structure": "a measured one from the Crystallography Open Database"}, "ground_state": {"method": "r²SCAN", "program": "dft", "energy_above_hull_meV_per_atom": 0, "magnetic_order": "none"}, "notes_on_the_results": {"notes": ["Every transition is moved up by 1.06 eV, which makes the least direct gap 4.43 eV, as in HSE06. That is also its band gap.", "The transition across r²SCAN's least direct gap, at Γ, is weak: its Kane energy 2|p|²/m is 0.91 eV, as a mean over polarisations (2.7 along a, 0.00 along b and 0.00 along c). The first transition at that point whose mean Kane energy is 1 eV or more lies 0.35 eV higher.", "Some polarisation reaches 1 per μm at 4.45 eV, and at 4.83 eV all of them do, a spread of 0.38 eV. By axis, it is first reached at 4.45 eV along a, 4.65 eV along b and 4.83 eV along c.", "Up to 11 eV, the mean ε₂, smoothed, has a peak of 3.6 at 9.6 eV.", "The onsets share the error of HSE06's gap. In our tests on crystals other than halides to which it gave 4 to 6 eV, HSE06 missed 14 measured band gaps by 0.4 eV on average, nearly always too narrow, and 28 edges of absorption by as much, either way."]}, "run_times": {"this_property": ["HSE06 single point with band energies (48 atoms, 12 k-points, bands at 1 k-point): 2.5 min on 32 vCPUs (AMD EPYC).", "r²SCAN single point with independent-particle optics, 2 runs (48 atoms, 24 k-points): 24 s (1 k-point for the optics, 119 empty bands) and 15 min (184 empty bands) on 16 vCPUs.", "Together these used 5.5 vCPU-hours."]}}